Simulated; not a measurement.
{"material": "Hf on GaSb(110)", "family": "semiconductors under one contact", "design": {"semiconductor": "GaSb", "face": "(110)", "contact": "Hf"}, "name": "Hf on GaSb(110)", "semiconductor": "GaSb", "semiconductor_face": "(110)", "contact": "Hf", "contact_structure": "hcp", "contact_space_group": "P6_3/mmc", "spin": "none, so any magnetic order is left out", "terminating_element": null, "segregated_element": null, "method": "Periodic cells of alternating semiconductor and contact, each with two interfaces and its own orientation of the contact, which takes the strain. The learned potential PET-MAD chose each cell's endings and arrangement. Our DFT code then relaxed all but the semiconductor's middle in r²SCAN (PAW, 480 eV). A barrier joins r²SCAN's Fermi level to the bulk's HSE06 band edges through the electrostatic potential in that middle, with spin–orbit coupling in the valence edge. It and the interface energy are means of the cell's two interfaces. The interface energy is against the bulk semiconductor and the strained contact, whose strain energy is the learned potential's, at the chemical potentials given, which are in the middle of any range that is left free, and against the pure element for any added atoms. That with no reservoir has each cell at the potentials that favour it least, of those that the two crystals allow. A relaxation has settled once its forces are under 0.12 eV/Å and the next step promises under 0.03 eV, or once they are under 0.35 eV/Å and two steps have gained under 0.03 eV.", "check_against_measurements": {"summary": "The calculated electron barriers were compared with 84 published values, for cleanly laid metals and a few silicides on 16 semiconductors, and their difference between two semiconductors under one contact was 0.42 eV off (root mean square), or 0.38 eV without two partly finished cases. Diamond, SiC, GaN and ZnO were then set aside, as their barriers had been 0.6 to 1.2 eV off in separate checks of changing the contact, and on the other eleven it was 0.30 eV off, against 0.58 eV for predicting none, with barriers that were 0.16 eV too low on average, and nearly 0.4 eV on ZnS, ZnTe and CdTe. The difference between two contacts on one III–V crystal was worse than predicting none, and so was that between two nitrides or other such compounds on Si or Ge. On Ge, counting a later comparison, six of the seven contacts that were calculated under 0.35 eV measure 0.49 to 0.60. The ordered alloys, InAs, GaSb, AlSb, AlP, BP, BAs, BeTe, CdSe, the polar faces of CdS, compound contacts on any of these but Si and Ge, hole barriers, interface energies and the effect of changing the face are unchecked.", "properties": {"electron barrier": {"bar": "missed, with an error in a change of 0.42 eV, against a bar of 0.40 and 1.50 for predicting no change, once two partly finished cases are counted", "least_change_taken_as_resolved": "0.45 eV"}}, "failed": {"a barrier's change between two contacts on one III–V crystal": "an error in a change of 0.22 eV, against a bar of 0.40 and 0.17 for predicting no change", "a barrier's change between two nitrides or other such compounds on Si or Ge": "an error in a change of 0.36 eV, against a bar of 0.40 and 0.26 for predicting no change"}}, "notes": ["every interface is clean and at 0 K; the search lets the outer 3 to 4 Å of each crystal mix, which for a reactive metal can take up most or all of the contact, as that may be only 11 Å thick", "the search is short and can miss the lowest arrangement, and the barriers have no image lowering or band bending", "the k-mesh is shifted to leave out the zone's centre, so states at a band's very edge aren't sampled; a negative barrier means that the Fermi level lies in the band, and its size is rough", "VASP supplied the band edges' small steps from the k-mesh to the true extrema, and the spin–orbit shift"], "caution": "Some of these results are doubtful; see the notes after them.", "electron_barrier_eV": 0.27, "hole_barrier_eV": 0.27, "hse06_band_gap_eV": 0.54, "interface_energy_J_per_m2": 0.13, "interface_energy_with_no_reservoir_J_per_m2": 0.15, "values_are": "means over the cells", "cells_without_a_result": 0, "barrier_standard_error_eV": 0.09, "barrier_standard_error_is": "from these cells' scatter", "chemical_potentials_against_the_elements_eV": {"Ga": -0.23, "Sb": -0.23, "Hf": 0.0}, "cells": [{"contact_face": "(10-11)", "contact_strains_percent": [3.3, -6.7], "area_angstrom2": 106.4, "formula": "Ga52Hf73Sb53", "electron_barrier_eV": 0.49, "hole_barrier_eV": 0.05, "interface_energy_J_per_m2": -0.01, "rough_electron_barriers_at_the_semiconductors_upper_and_lower_faces_from_the_field_in_its_middle_eV": [0.59, 0.38], "k_mesh": [4, 2, 1], "largest_force_eV_per_angstrom": 0.065, "relaxation_settled": true, "thickest_mixed_layer_angstrom": 3.6, "contact_atoms": 73, "contact_atoms_over_3.6_angstrom_from_the_semiconductors": 31, "structure_from_the_learned_potential": {"lattice_angstrom": [[0.0, 6.132, 0.0], [-17.344, 0.0, 0.0], [-6.799, -2.896, 42.688]], "species": ["Hf", "Hf", "Hf", "Hf", "Hf", "Hf", "Hf", "Hf", "Hf", "Hf", "Hf", "Hf", "Ga", "Ga", "Hf", "Hf", "Hf", "Hf", "Hf", "Hf", "Hf", "Hf", "Hf", "Hf", "Ga", "Hf", "Ga", "Ga", "Hf", "Sb", "Sb", "Sb", "Sb", "Sb", "Hf", "Sb", "Ga", "Sb", "Ga", "Sb", "Sb", "Ga", "Ga", "Sb", "Ga", "Sb", "Sb", "Sb", "Ga", "Ga", "Sb", "Sb", "Sb", "Sb", "Ga", "Ga", "Ga", "Ga", "Sb", "Sb", "Sb", "Sb", "Ga", "Ga", "Ga", "Ga", "Sb", "Sb", "Sb", "Sb", "Ga", "Ga", "Ga", "Ga", "Sb", "Sb", "Sb", "Sb", "Ga", "Ga", "Ga", "Ga", "Sb", "Sb", "Sb", "Sb", "Ga", "Ga", "Ga", "Ga", "Sb", "Sb", "Sb", "Sb", "Ga", "Ga", "Ga", "Ga", "Ga", "Sb", "Sb", "Ga", "Sb", "Sb", "Ga", "Ga", "Ga", "Ga", "Sb", "Ga", "Sb", "Ga", "Sb", "Sb", "Ga", "Sb", "Sb", "Ga", "Hf", "Sb", "Sb", "Hf", "Sb", "Sb", "Hf", "Ga", "Ga", "Ga", "Ga", "Sb", "Hf", "Hf", "Hf", "Hf", "Hf", "Hf", "Hf", "Sb", "Hf", "Hf", "Ga", "Ga", "Hf", "Hf", "Hf", "Hf", "Hf", "Hf", "Hf", "Hf", "Hf", "Hf", "Hf", "Hf", "Hf", "Hf", "Hf", "Hf", "Hf", "Hf", "Hf", "Hf", "Hf", "Hf", "Hf", "Hf", "Hf", "Hf", "Hf", "Hf", "Hf", "Hf", "Hf", "Hf", "Hf", "Hf", "Hf", "Hf"], "cartesian_positions_angstrom": [[-7.757, 0.245, -17.258], [-2.075, 4.172, -17.098], [-13.602, 5.346, -17.139], [-7.845, 3.266, -17.138], [-2.029, 1.109, -17.013], [-13.585, 2.268, -17.025], [-16.63, 2.479, -16.929], [-16.62, 5.543, -16.907], [-10.865, 0.652, -16.944], [-5.101, 1.652, -16.941], [-5.18, 4.663, -16.867], [-10.925, 3.732, -16.847], [-9.108, 5.174, -15.195], [-3.748, 6.073, -15.034], [-15.036, 3.911, -14.67], [-14.936, 0.763, -14.663], [-9.395, 2.118, -14.647], [-1.122, 5.361, -14.555], [-3.523, 2.808, -14.559], [-11.963, 5.485, -14.51], [-6.563, 0.737, -14.428], [-6.735, 3.755, -14.253], [-0.302, 2.219, -14.123], [-12.458, 2.392, -13.985], [-10.147, 4.175, -12.82], [-4.336, 5.333, -12.48], [-13.733, 4.993, -12.443], [-2.056, 0.742, -12.382], [-16.572, 5.414, -12.343], [-10.714, 0.795, -12.201], [-1.871, 3.636, -12.2], [-15.294, 2.281, -12.187], [-5.227, 2.162, -12.164], [-7.36, 5.466, -11.9], [-8.232, 2.344, -11.785], [-12.861, 4.589, -9.917], [-6.548, 2.984, -9.669], [-4.532, 4.743, -9.63], [-15.132, 3.258, -9.623], [0.036, 4.874, -9.609], [-9.668, 3.798, -9.571], [-2.215, 3.466, -9.476], [-12.953, 0.034, -7.728], [-10.76, 1.656, -7.708], [-8.836, 5.925, -7.715], [-2.183, 1.574, -7.605], [-15.122, 1.57, -7.589], [-6.636, 1.411, -7.546], [-4.381, 0.094, -7.5], [-17.308, 0.151, -7.439], [-13.008, 4.599, -5.42], [-8.672, 4.599, -5.42], [-4.336, 4.599, -5.42], [0.0, 4.599, -5.42], [-10.84, 3.066, -5.42], [-6.504, 3.066, -5.42], [-2.168, 3.066, -5.42], [-15.176, 3.066, -5.42], [-10.84, 1.533, -3.252], [-6.504, 1.533, -3.252], [-2.168, 1.533, -3.252], [-15.176, 1.533, -3.252], [-8.672, 0.0, -3.252], [-4.336, 0.0, -3.252], [0.0, 0.0, -3.252], [-13.008, 0.0, -3.252], [-8.672, 4.599, -1.084], [-4.336, 4.599, -1.084], [0.0, 4.599, -1.084], [-13.008, 4.599, -1.084], [-6.504, 3.066, -1.084], [-2.168, 3.066, -1.084], [-15.176, 3.066, -1.084], [-10.84, 3.066, -1.084], [-6.504, 1.533, 1.084], [-2.168, 1.533, 1.084], [-15.176, 1.533, 1.084], [-10.84, 1.533, 1.084], [-4.336, 0.0, 1.084], [0.0, 0.0, 1.084], [-13.008, 0.0, 1.084], [-8.672, 0.0, 1.084], [-4.336, 4.599, 3.252], [0.0, 4.599, 3.252], [-13.008, 4.599, 3.252], [-8.672, 4.599, 3.252], [-2.168, 3.066, 3.252], [-15.176, 3.066, 3.252], [-10.84, 3.066, 3.252], [-6.504, 3.066, 3.252], [-2.168, 1.533, 5.42], [-15.176, 1.533, 5.42], [-10.84, 1.533, 5.42], [-6.504, 1.533, 5.42], [0.0, 0.0, 5.42], [-13.008, 0.0, 5.42], [-8.672, 0.0, 5.42], [-4.336, 0.0, 5.42], [-6.489, 3.062, 7.547], [-4.288, 4.495, 7.559], [-8.642, 4.631, 7.571], [-15.209, 3.098, 7.569], [-0.049, 4.562, 7.57], [-13.043, 4.7, 7.585], [-10.853, 3.149, 7.623], [-2.145, 2.855, 7.82], [-12.964, 0.397, 9.586], [-8.78, 0.13, 9.681], [-6.477, 1.547, 9.706], [-4.443, 5.909, 9.788], [-15.286, 1.753, 9.836], [-17.123, 5.862, 9.873], [-10.773, 1.828, 9.961], [-2.139, 1.121, 10.237], [-15.829, 4.111, 11.27], [-6.008, 3.922, 11.312], [-12.844, 4.572, 11.342], [-8.893, 4.666, 11.578], [-10.727, 2.862, 12.831], [-8.488, 0.904, 13.073], [-1.89, 4.133, 13.231], [-2.486, 1.143, 13.267], [-13.333, 1.909, 13.474], [-16.92, 0.868, 13.454], [-14.488, 5.279, 13.622], [-11.623, 5.404, 13.641], [-7.846, 3.459, 13.616], [-5.12, 2.886, 13.67], [-16.67, 3.617, 13.709], [-5.055, 6.03, 13.78], [-9.454, 5.486, 15.318], [-15.217, 2.166, 15.668], [-3.495, 3.967, 15.664], [-6.778, 1.401, 15.691], [-12.566, 3.679, 15.798], [-0.559, 5.427, 15.807], [-0.91, 2.37, 15.842], [-9.811, 2.499, 15.827], [-12.392, 0.521, 15.962], [-6.52, 4.437, 15.877], [-3.469, 0.981, 15.945], [-14.986, 5.327, 16.247], [-4.899, 2.624, 18.002], [-10.622, 4.588, 18.059], [-16.377, 3.716, 18.127], [-16.462, 0.716, 18.125], [-4.846, 5.651, 18.099], [-10.665, 1.461, 18.334], [-7.889, 5.998, 18.252], [-13.657, 2.039, 18.369], [-7.925, 2.952, 18.299], [-2.045, 3.982, 18.36], [-2.122, 0.912, 18.388], [-13.543, 5.076, 18.566], [-11.92, 3.243, 20.624], [-11.93, 0.21, 20.706], [-0.392, 5.336, 20.579], [-6.189, 4.232, 20.566], [-0.418, 2.263, 20.586], [-6.158, 1.161, 20.544], [-14.999, 3.599, 20.891], [-15.01, 0.552, 20.869], [-3.444, 5.599, 20.848], [-9.196, 4.585, 20.819], [-3.469, 2.539, 20.825], [-9.164, 1.503, 20.896], [-13.297, 4.927, 23.038], [-13.31, 1.824, 23.079], [-1.749, 0.812, 23.074], [-7.508, 5.863, 23.098], [-1.752, 3.902, 23.042], [-7.515, 2.812, 23.084], [-16.356, 5.264, 23.328], [-16.376, 2.191, 23.351], [-4.774, 1.088, 23.332], [-10.525, 6.206, 23.348], [-4.774, 4.164, 23.352], [-10.552, 3.151, 23.37]]}, "structure_relaxed_in_r2scan": {"lattice_angstrom": [[0.0, 6.132, 0.0], [-17.344, 0.0, 0.0], [-6.807, -2.866, 42.74]], "species": ["Hf", "Hf", "Hf", "Hf", "Hf", "Hf", "Hf", "Hf", "Hf", "Hf", "Hf", "Hf", "Ga", "Ga", "Hf", "Hf", "Hf", "Hf", "Hf", "Hf", "Hf", "Hf", "Hf", "Hf", "Ga", "Hf", "Ga", "Ga", "Hf", "Sb", "Sb", "Sb", "Sb", "Sb", "Hf", "Sb", "Ga", "Sb", "Ga", "Sb", "Sb", "Ga", "Ga", "Sb", "Ga", "Sb", "Sb", "Sb", "Ga", "Ga", "Sb", "Sb", "Sb", "Sb", "Ga", "Ga", "Ga", "Ga", "Sb", "Sb", "Sb", "Sb", "Ga", "Ga", "Ga", "Ga", "Sb", "Sb", "Sb", "Sb", "Ga", "Ga", "Ga", "Ga", "Sb", "Sb", "Sb", "Sb", "Ga", "Ga", "Ga", "Ga", "Sb", "Sb", "Sb", "Sb", "Ga", "Ga", "Ga", "Ga", "Sb", "Sb", "Sb", "Sb", "Ga", "Ga", "Ga", "Ga", "Ga", "Sb", "Sb", "Ga", "Sb", "Sb", "Ga", "Ga", "Ga", "Ga", "Sb", "Ga", "Sb", "Ga", "Sb", "Sb", "Ga", "Sb", "Sb", "Ga", "Hf", "Sb", "Sb", "Hf", "Sb", "Sb", "Hf", "Ga", "Ga", "Ga", "Ga", "Sb", "Hf", "Hf", "Hf", "Hf", "Hf", "Hf", "Hf", "Sb", "Hf", "Hf", "Ga", "Ga", "Hf", "Hf", "Hf", "Hf", "Hf", "Hf", "Hf", "Hf", "Hf", "Hf", "Hf", "Hf", "Hf", "Hf", "Hf", "Hf", "Hf", "Hf", "Hf", "Hf", "Hf", "Hf", "Hf", "Hf", "Hf", "Hf", "Hf", "Hf", "Hf", "Hf", "Hf", "Hf", "Hf", "Hf", "Hf", "Hf"], "cartesian_positions_angstrom": [[-7.636, 0.089, -17.252], [-1.984, 4.126, -17.217], [-13.475, 5.247, -17.155], [-7.72, 3.117, -17.105], [-1.921, 1.038, -17.143], [-13.455, 2.192, -17.043], [-16.611, 2.449, -16.906], [-16.544, 5.517, -17.096], [-10.818, 0.634, -16.943], [-5.011, 1.616, -16.947], [-5.048, 4.649, -16.786], [-10.83, 3.686, -16.824], [-9.053, 5.113, -15.129], [-3.434, 6.111, -14.975], [-15.118, 3.854, -14.702], [-14.974, 0.643, -14.725], [-9.35, 1.979, -14.581], [-0.717, 5.12, -14.734], [-3.54, 2.885, -14.575], [-11.94, 5.404, -14.558], [-6.432, 0.631, -14.481], [-6.676, 3.622, -14.257], [-0.272, 2.038, -14.103], [-12.457, 2.322, -14.034], [-10.248, 4.108, -12.767], [-4.438, 5.247, -12.514], [-13.791, 5.214, -12.487], [-2.035, 0.475, -12.521], [-16.649, 5.356, -12.259], [-10.804, 0.85, -12.146], [-1.887, 3.591, -12.245], [-15.249, 2.144, -12.204], [-5.257, 2.053, -12.165], [-7.528, 5.44, -12.039], [-8.26, 2.395, -11.788], [-12.89, 4.638, -9.959], [-6.552, 2.998, -9.698], [-4.521, 4.733, -9.653], [-15.093, 3.158, -9.656], [0.096, 4.769, -9.532], [-9.836, 3.793, -9.572], [-2.214, 3.426, -9.482], [-12.97, 0.01, -7.71], [-10.79, 1.648, -7.691], [-8.869, 5.918, -7.721], [-2.195, 1.542, -7.601], [-15.117, 1.552, -7.574], [-6.657, 1.416, -7.569], [-4.405, 0.078, -7.508], [-17.307, 0.136, -7.434], [-13.008, 4.599, -5.42], [-8.672, 4.599, -5.42], [-4.336, 4.599, -5.42], [0.0, 4.599, -5.42], [-10.84, 3.066, -5.42], [-6.504, 3.066, -5.42], [-2.168, 3.066, -5.42], [-15.176, 3.066, -5.42], [-10.84, 1.533, -3.252], [-6.504, 1.533, -3.252], [-2.168, 1.533, -3.252], [-15.176, 1.533, -3.252], [-8.672, 0.0, -3.252], [-4.336, 0.0, -3.252], [0.0, 0.0, -3.252], [-13.008, 0.0, -3.252], [-8.672, 4.599, -1.084], [-4.336, 4.599, -1.084], [0.0, 4.599, -1.084], [-13.008, 4.599, -1.084], [-6.504, 3.066, -1.084], [-2.168, 3.066, -1.084], [-15.176, 3.066, -1.084], [-10.84, 3.066, -1.084], [-6.504, 1.533, 1.084], [-2.168, 1.533, 1.084], [-15.176, 1.533, 1.084], [-10.84, 1.533, 1.084], [-4.336, 0.0, 1.084], [0.0, 0.0, 1.084], [-13.008, 0.0, 1.084], [-8.672, 0.0, 1.084], [-4.336, 4.599, 3.252], [0.0, 4.599, 3.252], [-13.008, 4.599, 3.252], [-8.672, 4.599, 3.252], [-2.168, 3.066, 3.252], [-15.176, 3.066, 3.252], [-10.84, 3.066, 3.252], [-6.504, 3.066, 3.252], [-2.168, 1.533, 5.42], [-15.176, 1.533, 5.42], [-10.84, 1.533, 5.42], [-6.504, 1.533, 5.42], [0.0, 0.0, 5.42], [-13.008, 0.0, 5.42], [-8.672, 0.0, 5.42], [-4.336, 0.0, 5.42], [-6.484, 3.066, 7.543], [-4.276, 4.489, 7.541], [-8.645, 4.63, 7.568], [-15.208, 3.127, 7.536], [-0.057, 4.572, 7.571], [-13.037, 4.72, 7.601], [-10.856, 3.138, 7.62], [-2.141, 2.835, 7.827], [-12.988, 0.421, 9.604], [-8.751, 0.135, 9.67], [-6.428, 1.567, 9.726], [-4.425, 5.892, 9.767], [-15.293, 1.812, 9.818], [-17.079, 5.886, 9.876], [-10.758, 1.834, 9.973], [-2.127, 1.108, 10.248], [-15.745, 4.133, 11.239], [-5.927, 3.936, 11.316], [-12.856, 4.644, 11.41], [-8.678, 4.631, 11.562], [-10.687, 2.937, 12.759], [-8.564, 0.868, 13.112], [-1.926, 4.123, 13.275], [-2.497, 1.148, 13.289], [-13.337, 2.047, 13.485], [-16.958, 0.946, 13.454], [-14.51, 5.441, 13.687], [-11.63, 5.451, 13.692], [-7.919, 3.483, 13.726], [-5.118, 2.896, 13.745], [-16.659, 3.73, 13.645], [-5.063, 6.05, 13.808], [-9.496, 5.522, 15.508], [-15.265, 2.246, 15.69], [-3.493, 4.08, 15.776], [-6.934, 1.394, 15.655], [-12.648, 3.734, 15.88], [-0.466, 5.389, 15.818], [-0.966, 2.372, 15.83], [-9.94, 2.507, 15.791], [-12.511, 0.56, 15.967], [-6.542, 4.451, 15.966], [-3.546, 1.047, 15.971], [-14.979, 5.396, 16.321], [-4.931, 2.568, 18.052], [-10.686, 4.508, 18.191], [-16.39, 3.696, 18.157], [-16.474, 0.691, 18.177], [-4.79, 5.6, 18.156], [-10.639, 1.374, 18.313], [-7.892, 5.94, 18.368], [-13.685, 1.935, 18.472], [-8.011, 2.906, 18.327], [-2.084, 3.941, 18.504], [-2.148, 0.864, 18.463], [-13.59, 4.943, 18.698], [-11.894, 3.106, 20.679], [-11.874, 0.092, 20.716], [-0.33, 5.288, 20.611], [-6.149, 4.177, 20.528], [-0.38, 2.201, 20.619], [-6.118, 1.113, 20.557], [-14.97, 3.489, 20.972], [-14.963, 0.482, 20.964], [-3.402, 5.556, 20.944], [-9.163, 4.495, 20.923], [-3.462, 2.495, 20.893], [-9.155, 1.416, 20.95], [-13.193, 4.78, 23.042], [-13.202, 1.695, 23.134], [-1.649, 0.747, 23.121], [-7.393, 5.784, 23.06], [-1.656, 3.82, 23.039], [-7.422, 2.74, 22.982], [-16.273, 5.193, 23.388], [-16.288, 2.106, 23.411], [-4.693, 1.036, 23.383], [-10.458, 6.117, 23.404], [-4.685, 4.11, 23.373], [-10.481, 3.066, 23.413]]}}, {"contact_face": "(10-11)", "contact_strains_percent": [0.3, -4.0], "area_angstrom2": 106.4, "formula": "Ga52Hf73Sb53", "electron_barrier_eV": 0.25, "hole_barrier_eV": 0.29, "interface_energy_J_per_m2": 0.21, "rough_electron_barriers_at_the_semiconductors_upper_and_lower_faces_from_the_field_in_its_middle_eV": [0.32, 0.18], "k_mesh": [4, 2, 1], "largest_force_eV_per_angstrom": 0.1, "relaxation_settled": true, "thickest_mixed_layer_angstrom": 2.8, "contact_atoms": 73, "contact_atoms_over_3.6_angstrom_from_the_semiconductors": 39, "structure_from_the_learned_potential": {"lattice_angstrom": [[4.336, 6.132, 0.0], [-13.008, 6.132, 0.0], [-0.763, -2.503, 42.625]], "species": ["Hf", "Hf", "Hf", "Hf", "Hf", "Hf", "Hf", "Hf", "Hf", "Hf", "Hf", "Hf", "Hf", "Hf", "Hf", "Hf", "Hf", "Hf", "Hf", "Hf", "Hf", "Hf", "Hf", "Hf", "Ga", "Ga", "Sb", "Sb", "Ga", "Sb", "Ga", "Hf", "Hf", "Sb", "Sb", "Ga", "Sb", "Sb", "Sb", "Ga", "Ga", "Ga", "Ga", "Sb", "Sb", "Sb", "Ga", "Ga", "Ga", "Sb", "Sb", "Ga", "Sb", "Sb", "Sb", "Ga", "Ga", "Ga", "Sb", "Sb", "Sb", "Sb", "Ga", "Ga", "Ga", "Ga", "Sb", "Sb", "Sb", "Sb", "Ga", "Ga", "Ga", "Ga", "Sb", "Sb", "Sb", "Sb", "Ga", "Ga", "Ga", "Ga", "Sb", "Sb", "Sb", "Sb", "Ga", "Ga", "Ga", "Ga", "Sb", "Sb", "Sb", "Sb", "Ga", "Ga", "Ga", "Ga", "Sb", "Sb", "Sb", "Sb", "Ga", "Ga", "Ga", "Ga", "Ga", "Sb", "Sb", "Ga", "Ga", "Ga", "Sb", "Sb", "Sb", "Ga", "Ga", "Sb", "Ga", "Sb", "Sb", "Ga", "Sb", "Hf", "Ga", "Ga", "Sb", "Ga", "Sb", "Hf", "Hf", "Hf", "Hf", "Hf", "Hf", "Sb", "Hf", "Hf", "Ga", "Sb", "Hf", "Hf", "Hf", "Hf", "Hf", "Hf", "Hf", "Hf", "Hf", "Hf", "Hf", "Hf", "Hf", "Hf", "Hf", "Hf", "Hf", "Hf", "Hf", "Hf", "Hf", "Hf", "Hf", "Hf", "Hf", "Hf", "Hf", "Hf", "Hf", "Hf", "Hf", "Hf", "Hf", "Hf", "Hf", "Hf", "Hf", "Hf"], "cartesian_positions_angstrom": [[-4.217, 5.667, -19.125], [-4.945, 8.748, -19.134], [1.523, 5.664, -19.088], [-10.054, 5.655, -19.122], [-3.495, 2.66, -18.987], [-10.779, 8.656, -19.072], [-7.101, 4.785, -18.765], [-1.364, 4.822, -18.728], [-7.866, 7.858, -18.75], [-2.029, 7.889, -18.707], [-8.625, 10.921, -18.681], [-0.682, 1.665, -18.554], [-5.796, 6.848, -16.774], [0.671, 3.805, -16.742], [0.077, 6.949, -16.656], [-6.53, 9.901, -16.695], [-4.944, 3.85, -16.515], [-11.634, 6.817, -16.466], [-8.736, 5.939, -16.379], [-3.66, 9.052, -16.308], [-2.811, 5.992, -16.284], [-9.483, 8.987, -16.225], [2.83, 5.842, -16.154], [-2.068, 2.766, -15.809], [-1.693, 8.058, -14.626], [-7.347, 8.042, -14.655], [-0.402, 5.133, -14.357], [-6.732, 4.899, -14.357], [1.16, 2.71, -14.361], [-8.175, 11.01, -14.223], [-9.731, 7.004, -14.063], [-4.531, 7.14, -14.03], [-5.295, 10.269, -13.91], [-3.449, 4.419, -13.855], [-2.175, 1.52, -12.419], [-8.343, 5.931, -12.134], [-11.149, 7.955, -12.003], [-2.184, 7.777, -11.959], [-6.464, 7.933, -11.957], [-0.011, 6.204, -11.915], [4.245, 6.144, -11.888], [-4.275, 6.018, -11.628], [-2.108, 2.893, -10.027], [-0.044, 4.594, -9.81], [-8.655, 10.77, -9.734], [-8.648, 4.729, -9.736], [-2.223, 9.244, -9.737], [2.175, 3.171, -9.722], [-6.456, 9.314, -9.677], [-4.276, 4.449, -9.604], [-2.176, 1.547, -7.669], [0.001, 6.115, -7.61], [-10.854, 7.687, -7.608], [-2.16, 7.667, -7.599], [-6.474, 7.67, -7.593], [4.314, 6.158, -7.562], [-4.303, 6.136, -7.552], [-8.671, 6.192, -7.533], [-8.672, 4.599, -5.42], [-4.336, 4.599, -5.42], [-8.672, 10.731, -5.42], [0.0, 4.599, -5.42], [-6.504, 9.198, -5.42], [-6.504, 3.066, -5.42], [-10.84, 9.198, -5.42], [-2.168, 3.066, -5.42], [-6.504, 7.665, -3.252], [-2.168, 7.665, -3.252], [-10.84, 7.665, -3.252], [-2.168, 1.533, -3.252], [-8.672, 6.132, -3.252], [-4.336, 6.132, -3.252], [0.0, 0.0, -3.252], [0.0, 6.132, -3.252], [-8.672, 4.599, -1.084], [-4.336, 4.599, -1.084], [-8.672, 10.731, -1.084], [0.0, 4.599, -1.084], [-6.504, 9.198, -1.084], [-6.504, 3.066, -1.084], [-10.84, 9.198, -1.084], [-2.168, 3.066, -1.084], [-6.504, 7.665, 1.084], [-2.168, 7.665, 1.084], [-10.84, 7.665, 1.084], [-2.168, 1.533, 1.084], [-8.672, 6.132, 1.084], [-4.336, 6.132, 1.084], [-13.008, 6.132, 1.084], [0.0, 6.132, 1.084], [-8.672, 4.599, 3.252], [-4.336, 4.599, 3.252], [-8.672, 10.731, 3.252], [0.0, 4.599, 3.252], [-6.504, 9.198, 3.252], [-6.504, 3.066, 3.252], [2.168, 3.066, 3.252], [-2.168, 3.066, 3.252], [-6.504, 7.665, 5.42], [-2.168, 7.665, 5.42], [-10.84, 7.665, 5.42], [-2.168, 1.533, 5.42], [-8.672, 6.132, 5.42], [-4.336, 6.132, 5.42], [-13.008, 6.132, 5.42], [0.0, 6.132, 5.42], [-2.09, 3.116, 7.502], [-8.687, 10.651, 7.513], [-4.285, 4.608, 7.56], [-6.469, 9.227, 7.58], [2.105, 3.04, 7.583], [-6.492, 3.116, 7.591], [-8.655, 4.648, 7.621], [0.002, 4.656, 7.798], [-2.183, 1.384, 9.49], [-8.629, 12.241, 9.588], [-4.369, 6.247, 9.643], [-10.821, 7.624, 9.724], [-8.569, 6.19, 9.797], [-6.499, 7.858, 9.85], [-2.401, 8.042, 10.05], [-0.308, 4.802, 10.588], [-4.496, 4.228, 11.412], [0.119, 7.444, 11.43], [1.676, 3.369, 11.525], [-1.883, 2.937, 11.692], [-8.839, 10.734, 11.772], [-4.655, 7.99, 12.152], [-7.984, 5.473, 12.314], [-2.518, 6.076, 12.336], [-7.367, 8.332, 12.812], [-2.209, 9.148, 12.908], [-0.185, 4.351, 13.378], [2.394, 6.68, 13.631], [-5.381, 5.976, 13.88], [0.712, 1.528, 13.85], [-3.293, 3.518, 14.042], [-10.191, 9.749, 14.146], [-7.396, 10.747, 14.176], [-0.462, 7.127, 14.199], [-4.837, 9.664, 14.254], [-9.671, 6.681, 14.292], [-8.093, 8.696, 15.981], [-2.415, 8.663, 16.037], [-1.998, 5.522, 15.97], [-0.961, 2.717, 16.061], [-7.516, 5.574, 16.102], [-8.922, 11.941, 16.195], [1.152, 5.075, 16.264], [-5.294, 7.747, 16.545], [-4.718, 4.759, 16.612], [-11.042, 8.024, 16.623], [-6.027, 11.005, 16.671], [-3.773, 1.898, 16.743], [-2.541, 3.874, 18.655], [-3.245, 6.876, 18.559], [-3.97, 9.919, 18.575], [-9.024, 6.908, 18.596], [-9.778, 10.035, 18.539], [2.516, 6.892, 18.657], [-5.464, 2.981, 19.012], [-6.18, 6.053, 19.024], [-6.908, 9.099, 18.988], [-11.959, 6.08, 19.022], [0.344, 3.036, 18.978], [-0.385, 6.021, 18.885], [-4.123, 5.029, 21.084], [-4.85, 8.104, 21.046], [-9.924, 5.024, 21.039], [-10.646, 8.102, 21.052], [1.637, 5.058, 21.112], [-3.414, 1.948, 21.064], [-7.034, 4.172, 21.439], [-7.767, 7.247, 21.445], [-8.51, 10.308, 21.439], [-0.541, 1.126, 21.499], [-1.241, 4.191, 21.455], [-1.957, 7.211, 21.413]]}, "structure_relaxed_in_r2scan": {"lattice_angstrom": [[4.336, 6.132, 0.0], [-13.008, 6.132, 0.0], [-0.779, -2.521, 42.59]], "species": ["Hf", "Hf", "Hf", "Hf", "Hf", "Hf", "Hf", "Hf", "Hf", "Hf", "Hf", "Hf", "Hf", "Hf", "Hf", "Hf", "Hf", "Hf", "Hf", "Hf", "Hf", "Hf", "Hf", "Hf", "Ga", "Ga", "Sb", "Sb", "Ga", "Sb", "Ga", "Hf", "Hf", "Sb", "Sb", "Ga", "Sb", "Sb", "Sb", "Ga", "Ga", "Ga", "Ga", "Sb", "Sb", "Sb", "Ga", "Ga", "Ga", "Sb", "Sb", "Ga", "Sb", "Sb", "Sb", "Ga", "Ga", "Ga", "Sb", "Sb", "Sb", "Sb", "Ga", "Ga", "Ga", "Ga", "Sb", "Sb", "Sb", "Sb", "Ga", "Ga", "Ga", "Ga", "Sb", "Sb", "Sb", "Sb", "Ga", "Ga", "Ga", "Ga", "Sb", "Sb", "Sb", "Sb", "Ga", "Ga", "Ga", "Ga", "Sb", "Sb", "Sb", "Sb", "Ga", "Ga", "Ga", "Ga", "Sb", "Sb", "Sb", "Sb", "Ga", "Ga", "Ga", "Ga", "Ga", "Sb", "Sb", "Ga", "Ga", "Ga", "Sb", "Sb", "Sb", "Ga", "Ga", "Sb", "Ga", "Sb", "Sb", "Ga", "Sb", "Hf", "Ga", "Ga", "Sb", "Ga", "Sb", "Hf", "Hf", "Hf", "Hf", "Hf", "Hf", "Sb", "Hf", "Hf", "Ga", "Sb", "Hf", "Hf", "Hf", "Hf", "Hf", "Hf", "Hf", "Hf", "Hf", "Hf", "Hf", "Hf", "Hf", "Hf", "Hf", "Hf", "Hf", "Hf", "Hf", "Hf", "Hf", "Hf", "Hf", "Hf", "Hf", "Hf", "Hf", "Hf", "Hf", "Hf", "Hf", "Hf", "Hf", "Hf", "Hf", "Hf", "Hf", "Hf"], "cartesian_positions_angstrom": [[-4.22, 5.704, -19.122], [-4.932, 8.771, -19.114], [1.545, 5.701, -19.112], [-10.041, 5.686, -19.12], [-3.471, 2.692, -18.952], [-10.763, 8.694, -19.096], [-7.087, 4.779, -18.749], [-1.373, 4.853, -18.76], [-7.867, 7.866, -18.773], [-2.037, 7.91, -18.713], [-8.628, 10.943, -18.745], [-0.669, 1.702, -18.611], [-5.822, 6.903, -16.78], [0.648, 3.83, -16.754], [0.051, 6.983, -16.639], [-6.546, 9.939, -16.739], [-4.966, 3.858, -16.48], [-11.62, 6.848, -16.487], [-8.73, 5.964, -16.353], [-3.683, 9.033, -16.295], [-2.783, 5.984, -16.309], [-9.516, 8.975, -16.265], [2.813, 5.845, -16.27], [-2.06, 2.744, -15.883], [-1.757, 8.052, -14.54], [-7.361, 8.11, -14.628], [-0.416, 5.135, -14.358], [-6.733, 4.886, -14.356], [1.096, 2.692, -14.346], [-8.229, 10.983, -14.302], [-9.69, 7.027, -14.041], [-4.535, 7.118, -14.031], [-5.317, 10.318, -13.943], [-3.368, 4.418, -13.879], [-2.143, 1.485, -12.416], [-8.326, 5.841, -12.105], [-11.166, 7.945, -11.999], [-2.154, 7.733, -11.913], [-6.52, 7.919, -11.963], [0.009, 6.191, -11.884], [4.282, 6.071, -11.898], [-4.307, 5.989, -11.659], [-2.108, 2.866, -10.031], [-0.042, 4.578, -9.786], [-8.663, 10.753, -9.709], [-8.654, 4.7, -9.703], [-2.207, 9.243, -9.726], [2.166, 3.15, -9.706], [-6.48, 9.294, -9.675], [-4.264, 4.451, -9.608], [-2.174, 1.55, -7.664], [-0.002, 6.116, -7.609], [-10.848, 7.676, -7.594], [-2.161, 7.667, -7.59], [-6.473, 7.663, -7.588], [4.313, 6.159, -7.558], [-4.303, 6.128, -7.555], [-8.667, 6.182, -7.531], [-8.672, 4.599, -5.42], [-4.336, 4.599, -5.42], [-8.672, 10.731, -5.42], [0.0, 4.599, -5.42], [-6.504, 9.198, -5.42], [-6.504, 3.066, -5.42], [-10.84, 9.198, -5.42], [-2.168, 3.066, -5.42], [-6.504, 7.665, -3.252], [-2.168, 7.665, -3.252], [-10.84, 7.665, -3.252], [-2.168, 1.533, -3.252], [-8.672, 6.132, -3.252], [-4.336, 6.132, -3.252], [0.0, 0.0, -3.252], [0.0, 6.132, -3.252], [-8.672, 4.599, -1.084], [-4.336, 4.599, -1.084], [-8.672, 10.731, -1.084], [0.0, 4.599, -1.084], [-6.504, 9.198, -1.084], [-6.504, 3.066, -1.084], [-10.84, 9.198, -1.084], [-2.168, 3.066, -1.084], [-6.504, 7.665, 1.084], [-2.168, 7.665, 1.084], [-10.84, 7.665, 1.084], [-2.168, 1.533, 1.084], [-8.672, 6.132, 1.084], [-4.336, 6.132, 1.084], [-13.008, 6.132, 1.084], [0.0, 6.132, 1.084], [-8.672, 4.599, 3.252], [-4.336, 4.599, 3.252], [-8.672, 10.731, 3.252], [0.0, 4.599, 3.252], [-6.504, 9.198, 3.252], [-6.504, 3.066, 3.252], [2.168, 3.066, 3.252], [-2.168, 3.066, 3.252], [-6.504, 7.665, 5.42], [-2.168, 7.665, 5.42], [-10.84, 7.665, 5.42], [-2.168, 1.533, 5.42], [-8.672, 6.132, 5.42], [-4.336, 6.132, 5.42], [-13.008, 6.132, 5.42], [0.0, 6.132, 5.42], [-2.09, 3.116, 7.495], [-8.698, 10.665, 7.519], [-4.301, 4.585, 7.549], [-6.482, 9.23, 7.582], [2.094, 3.042, 7.583], [-6.513, 3.097, 7.597], [-8.663, 4.645, 7.614], [-0.008, 4.662, 7.783], [-2.186, 1.411, 9.498], [-8.628, 12.265, 9.597], [-4.354, 6.259, 9.594], [-10.828, 7.66, 9.755], [-8.572, 6.22, 9.771], [-6.492, 7.86, 9.844], [-2.389, 8.031, 10.058], [-0.326, 4.82, 10.582], [-4.526, 4.248, 11.393], [0.14, 7.452, 11.447], [1.646, 3.421, 11.551], [-1.912, 3.041, 11.642], [-8.817, 10.652, 11.739], [-4.644, 8.004, 12.212], [-8.014, 5.472, 12.296], [-2.51, 6.037, 12.31], [-7.32, 8.302, 12.806], [-2.223, 9.131, 12.908], [-0.191, 4.347, 13.423], [2.398, 6.666, 13.61], [-5.384, 5.909, 13.846], [0.714, 1.514, 13.832], [-3.291, 3.518, 14.038], [-10.169, 9.769, 14.183], [-7.39, 10.747, 14.155], [-0.467, 7.114, 14.204], [-4.821, 9.742, 14.253], [-9.67, 6.686, 14.318], [-8.078, 8.681, 15.99], [-2.382, 8.665, 16.089], [-2.011, 5.493, 15.968], [-0.919, 2.729, 16.076], [-7.512, 5.568, 16.109], [-8.904, 11.966, 16.225], [1.179, 5.081, 16.282], [-5.265, 7.762, 16.517], [-4.715, 4.759, 16.64], [-11.031, 8.057, 16.662], [-6.024, 11.041, 16.698], [-3.754, 1.909, 16.741], [-2.552, 3.902, 18.654], [-3.251, 6.891, 18.54], [-3.988, 9.912, 18.565], [-9.025, 6.916, 18.59], [-9.767, 10.046, 18.524], [2.516, 6.885, 18.657], [-5.437, 2.978, 19.028], [-6.16, 6.057, 19.027], [-6.905, 9.083, 18.973], [-11.941, 6.089, 19.034], [0.35, 3.049, 18.987], [-0.37, 6.031, 18.882], [-4.127, 5.041, 21.063], [-4.852, 8.113, 21.023], [-9.924, 5.022, 20.993], [-10.643, 8.113, 20.998], [1.642, 5.071, 21.089], [-3.416, 1.952, 21.018], [-7.047, 4.171, 21.44], [-7.766, 7.245, 21.446], [-8.506, 10.302, 21.419], [-0.534, 1.128, 21.488], [-1.244, 4.199, 21.445], [-1.96, 7.207, 21.416]]}}, {"contact_face": "(10-11)", "contact_strains_percent": [3.3, -6.7], "area_angstrom2": 106.4, "formula": "Ga48Hf74Sb49", "electron_barrier_eV": 0.3, "hole_barrier_eV": 0.23, "interface_energy_J_per_m2": 0.09, "rough_electron_barriers_at_the_semiconductors_upper_and_lower_faces_from_the_field_in_its_middle_eV": [0.21, 0.4], "k_mesh": [4, 2, 1], "largest_force_eV_per_angstrom": 0.082, "relaxation_settled": true, "thickest_mixed_layer_angstrom": 3.4, "contact_atoms": 74, "contact_atoms_over_3.6_angstrom_from_the_semiconductors": 37, "structure_from_the_learned_potential": {"lattice_angstrom": [[0.0, 6.132, 0.0], [-17.344, 0.0, 0.0], [7.869, -2.93, 40.988]], "species": ["Hf", "Hf", "Hf", "Hf", "Hf", "Hf", "Hf", "Hf", "Hf", "Hf", "Hf", "Hf", "Hf", "Hf", "Hf", "Ga", "Hf", "Hf", "Hf", "Hf", "Hf", "Hf", "Sb", "Hf", "Hf", "Sb", "Ga", "Ga", "Sb", "Sb", "Sb", "Ga", "Hf", "Sb", "Ga", "Sb", "Sb", "Sb", "Ga", "Ga", "Ga", "Ga", "Sb", "Sb", "Ga", "Ga", "Ga", "Sb", "Sb", "Sb", "Sb", "Sb", "Sb", "Ga", "Ga", "Ga", "Ga", "Sb", "Sb", "Sb", "Sb", "Ga", "Ga", "Ga", "Ga", "Sb", "Sb", "Sb", "Sb", "Ga", "Ga", "Ga", "Ga", "Sb", "Sb", "Sb", "Sb", "Ga", "Ga", "Ga", "Ga", "Sb", "Sb", "Sb", "Sb", "Ga", "Ga", "Ga", "Ga", "Sb", "Sb", "Sb", "Sb", "Ga", "Ga", "Ga", "Ga", "Ga", "Ga", "Sb", "Sb", "Sb", "Ga", "Sb", "Ga", "Sb", "Sb", "Ga", "Sb", "Ga", "Ga", "Ga", "Sb", "Hf", "Ga", "Hf", "Sb", "Sb", "Hf", "Sb", "Ga", "Hf", "Ga", "Hf", "Sb", "Hf", "Hf", "Hf", "Hf", "Hf", "Hf", "Hf", "Hf", "Hf", "Ga", "Hf", "Hf", "Hf", "Hf", "Hf", "Hf", "Hf", "Hf", "Hf", "Hf", "Hf", "Hf", "Hf", "Hf", "Hf", "Hf", "Hf", "Hf", "Hf", "Hf", "Hf", "Hf", "Hf", "Hf", "Hf", "Hf", "Hf", "Hf", "Hf", "Hf", "Hf", "Hf", "Hf", "Hf", "Hf", "Hf"], "cartesian_positions_angstrom": [[-12.459, 3.519, -16.951], [-3.791, 0.38, -16.86], [-9.529, 4.54, -17.003], [-0.975, 1.504, -16.907], [-15.375, 2.456, -16.923], [-6.61, 5.542, -16.92], [-8.842, 1.514, -16.68], [-5.974, 2.573, -16.655], [-0.247, 4.703, -16.669], [-11.776, 0.536, -16.668], [-3.191, 3.609, -16.664], [-14.692, 5.592, -16.52], [-10.645, 2.727, -14.616], [-16.504, 0.786, -14.47], [-13.557, 1.731, -14.45], [-12.872, 4.617, -14.365], [-1.97, 5.853, -14.351], [-7.801, 3.893, -14.482], [-7.154, 0.824, -14.318], [-4.176, 1.825, -14.261], [-10.256, 5.819, -14.276], [-15.953, 3.928, -14.229], [-1.41, 2.895, -14.248], [-4.931, 4.905, -14.273], [-14.309, 5.538, -12.228], [-8.865, 2.06, -12.281], [-17.358, 5.681, -12.161], [-8.291, 5.486, -12.206], [-5.89, 2.799, -12.257], [-11.834, 1.109, -12.123], [-15.471, 2.044, -12.036], [-2.38, 1.101, -11.889], [-10.912, 4.165, -11.86], [-4.148, 4.871, -9.962], [-2.332, 2.874, -9.986], [-13.112, 4.568, -9.761], [-0.148, 4.548, -9.769], [-8.684, 4.658, -9.727], [-10.968, 2.737, -9.683], [-6.317, 3.369, -9.664], [-15.298, 3.093, -9.598], [-4.23, 6.093, -7.63], [-2.172, 1.615, -7.613], [-6.398, 1.576, -7.649], [-0.105, 6.121, -7.601], [-13.053, 6.095, -7.584], [-8.58, 0.063, -7.573], [-15.232, 1.46, -7.556], [-10.848, 1.421, -7.485], [-13.008, 4.599, -5.42], [-8.672, 4.599, -5.42], [-4.336, 4.599, -5.42], [0.0, 4.599, -5.42], [-10.84, 3.066, -5.42], [-6.504, 3.066, -5.42], [-2.168, 3.066, -5.42], [-15.176, 3.066, -5.42], [-10.84, 1.533, -3.252], [-6.504, 1.533, -3.252], [-2.168, 1.533, -3.252], [-15.176, 1.533, -3.252], [-8.672, 0.0, -3.252], [-4.336, 0.0, -3.252], [0.0, 0.0, -3.252], [-13.008, 0.0, -3.252], [-8.672, 4.599, -1.084], [-4.336, 4.599, -1.084], [0.0, 4.599, -1.084], [-13.008, 4.599, -1.084], [-6.504, 3.066, -1.084], [-2.168, 3.066, -1.084], [-15.176, 3.066, -1.084], [-10.84, 3.066, -1.084], [-6.504, 1.533, 1.084], [-2.168, 1.533, 1.084], [-15.176, 1.533, 1.084], [-10.84, 1.533, 1.084], [-4.336, 0.0, 1.084], [0.0, 0.0, 1.084], [-13.008, 0.0, 1.084], [-8.672, 0.0, 1.084], [-4.336, 4.599, 3.252], [0.0, 4.599, 3.252], [-13.008, 4.599, 3.252], [-8.672, 4.599, 3.252], [-2.168, 3.066, 3.252], [-15.176, 3.066, 3.252], [-10.84, 3.066, 3.252], [-6.504, 3.066, 3.252], [-2.168, 1.533, 5.42], [-15.176, 1.533, 5.42], [-10.84, 1.533, 5.42], [-6.504, 1.533, 5.42], [0.0, 0.0, 5.42], [-13.008, 0.0, 5.42], [-8.672, 0.0, 5.42], [-4.336, 0.0, 5.42], [-15.283, 3.172, 7.457], [-10.881, 3.155, 7.506], [-13.087, 4.607, 7.525], [-4.294, 4.426, 7.561], [-0.084, 4.686, 7.614], [-6.512, 2.985, 7.643], [-8.665, 4.576, 7.647], [-2.111, 2.939, 7.773], [-10.914, 1.53, 9.555], [-6.334, 1.22, 9.666], [-13.223, 6.124, 9.629], [-15.328, 1.886, 9.784], [-8.764, 6.042, 9.857], [-17.195, 6.154, 9.878], [-4.215, 5.407, 9.989], [-1.832, 2.437, 10.518], [-16.618, 4.029, 11.621], [-1.642, 5.982, 11.718], [-4.291, 1.242, 11.867], [-13.613, 4.392, 11.766], [-5.864, 4.179, 11.969], [-12.66, 1.368, 11.943], [-9.799, 2.731, 12.061], [-9.934, 5.686, 12.114], [-7.466, 1.029, 12.323], [-15.652, 0.631, 12.341], [-2.856, 4.076, 13.253], [-0.319, 2.392, 13.796], [-11.594, 4.014, 13.962], [-8.338, 4.459, 14.147], [-14.796, 2.869, 14.076], [-5.572, 5.814, 14.403], [-2.745, 0.923, 14.411], [-17.189, 5.374, 14.347], [-10.705, 0.928, 14.358], [-5.289, 2.667, 14.438], [-13.951, 5.973, 14.397], [-7.885, 1.613, 14.981], [-3.684, 4.662, 16.326], [-12.844, 2.148, 16.353], [-9.87, 2.992, 16.545], [-15.749, 1.168, 16.449], [-6.856, 3.959, 16.744], [-1.154, -0.02, 16.958], [-0.789, 3.116, 16.645], [-15.183, 4.278, 16.797], [-12.102, 5.226, 16.8], [-9.123, 5.976, 16.912], [-3.522, 1.726, 17.158], [-6.278, 0.844, 17.206], [-11.082, 1.18, 18.993], [-8.203, 2.158, 19.142], [-13.969, 0.212, 18.953], [-16.81, 5.252, 19.229], [-2.319, 4.213, 19.08], [-5.258, 3.111, 19.18], [-10.392, 4.295, 19.336], [-7.487, 5.267, 19.507], [-13.297, 3.335, 19.247], [-16.204, 2.291, 19.242], [-1.658, 1.223, 19.598], [-4.55, 0.078, 19.531], [-12.2, 5.47, 21.541], [-9.337, 0.368, 21.589], [-15.024, 4.443, 21.574], [-0.536, 3.438, 21.573], [-3.494, 2.403, 21.584], [-6.413, 1.363, 21.614], [-11.505, 2.49, 21.79], [-8.627, 3.488, 21.914], [-14.355, 1.476, 21.736], [-17.179, 0.447, 21.899], [-2.769, 5.513, 21.925], [-5.689, 4.47, 21.933]]}, "structure_relaxed_in_r2scan": {"lattice_angstrom": [[0.0, 6.132, 0.0], [-17.344, 0.0, 0.0], [7.849, -2.832, 41.012]], "species": ["Hf", "Hf", "Hf", "Hf", "Hf", "Hf", "Hf", "Hf", "Hf", "Hf", "Hf", "Hf", "Hf", "Hf", "Hf", "Ga", "Hf", "Hf", "Hf", "Hf", "Hf", "Hf", "Sb", "Hf", "Hf", "Sb", "Ga", "Ga", "Sb", "Sb", "Sb", "Ga", "Hf", "Sb", "Ga", "Sb", "Sb", "Sb", "Ga", "Ga", "Ga", "Ga", "Sb", "Sb", "Ga", "Ga", "Ga", "Sb", "Sb", "Sb", "Sb", "Sb", "Sb", "Ga", "Ga", "Ga", "Ga", "Sb", "Sb", "Sb", "Sb", "Ga", "Ga", "Ga", "Ga", "Sb", "Sb", "Sb", "Sb", "Ga", "Ga", "Ga", "Ga", "Sb", "Sb", "Sb", "Sb", "Ga", "Ga", "Ga", "Ga", "Sb", "Sb", "Sb", "Sb", "Ga", "Ga", "Ga", "Ga", "Sb", "Sb", "Sb", "Sb", "Ga", "Ga", "Ga", "Ga", "Ga", "Ga", "Sb", "Sb", "Sb", "Ga", "Sb", "Ga", "Sb", "Sb", "Ga", "Sb", "Ga", "Ga", "Ga", "Sb", "Hf", "Ga", "Hf", "Sb", "Sb", "Hf", "Sb", "Ga", "Hf", "Ga", "Hf", "Sb", "Hf", "Hf", "Hf", "Hf", "Hf", "Hf", "Hf", "Hf", "Hf", "Ga", "Hf", "Hf", "Hf", "Hf", "Hf", "Hf", "Hf", "Hf", "Hf", "Hf", "Hf", "Hf", "Hf", "Hf", "Hf", "Hf", "Hf", "Hf", "Hf", "Hf", "Hf", "Hf", "Hf", "Hf", "Hf", "Hf", "Hf", "Hf", "Hf", "Hf", "Hf", "Hf", "Hf", "Hf", "Hf", "Hf"], "cartesian_positions_angstrom": [[-12.419, 3.501, -16.931], [-3.727, 0.352, -16.902], [-9.503, 4.524, -16.983], [-0.937, 1.522, -16.876], [-15.366, 2.451, -16.937], [-6.571, 5.488, -16.99], [-8.796, 1.533, -16.685], [-5.924, 2.489, -16.702], [-0.248, 4.715, -16.69], [-11.731, 0.51, -16.668], [-3.15, 3.582, -16.692], [-14.668, 5.591, -16.444], [-10.597, 2.729, -14.552], [-16.49, 0.857, -14.418], [-13.543, 1.749, -14.456], [-12.864, 4.615, -14.316], [-1.954, 5.863, -14.367], [-7.703, 3.852, -14.522], [-7.164, 0.768, -14.358], [-4.188, 1.819, -14.305], [-10.264, 5.813, -14.239], [-16.001, 3.956, -14.188], [-1.42, 2.92, -14.216], [-4.868, 4.935, -14.32], [-14.275, 5.622, -12.23], [-8.841, 2.033, -12.233], [-17.397, 5.727, -12.137], [-8.322, 5.405, -12.2], [-5.857, 2.721, -12.272], [-11.825, 1.131, -12.128], [-15.445, 2.124, -12.012], [-2.656, 0.88, -11.82], [-10.974, 4.203, -11.877], [-4.102, 4.918, -9.968], [-2.373, 2.8, -10.044], [-13.135, 4.558, -9.747], [-0.18, 4.509, -9.777], [-8.707, 4.635, -9.697], [-10.971, 2.788, -9.659], [-6.317, 3.404, -9.712], [-15.31, 3.094, -9.528], [-4.233, 6.11, -7.607], [-2.182, 1.623, -7.612], [-6.379, 1.606, -7.667], [-0.138, 6.096, -7.612], [-13.06, 6.101, -7.588], [-8.566, 0.085, -7.576], [-15.258, 1.432, -7.522], [-10.851, 1.427, -7.486], [-13.008, 4.599, -5.42], [-8.672, 4.599, -5.42], [-4.336, 4.599, -5.42], [0.0, 4.599, -5.42], [-10.84, 3.066, -5.42], [-6.504, 3.066, -5.42], [-2.168, 3.066, -5.42], [-15.176, 3.066, -5.42], [-10.84, 1.533, -3.252], [-6.504, 1.533, -3.252], [-2.168, 1.533, -3.252], [-15.176, 1.533, -3.252], [-8.672, 0.0, -3.252], [-4.336, 0.0, -3.252], [0.0, 0.0, -3.252], [-13.008, 0.0, -3.252], [-8.672, 4.599, -1.084], [-4.336, 4.599, -1.084], [0.0, 4.599, -1.084], [-13.008, 4.599, -1.084], [-6.504, 3.066, -1.084], [-2.168, 3.066, -1.084], [-15.176, 3.066, -1.084], [-10.84, 3.066, -1.084], [-6.504, 1.533, 1.084], [-2.168, 1.533, 1.084], [-15.176, 1.533, 1.084], [-10.84, 1.533, 1.084], [-4.336, 0.0, 1.084], [0.0, 0.0, 1.084], [-13.008, 0.0, 1.084], [-8.672, 0.0, 1.084], [-4.336, 4.599, 3.252], [0.0, 4.599, 3.252], [-13.008, 4.599, 3.252], [-8.672, 4.599, 3.252], [-2.168, 3.066, 3.252], [-15.176, 3.066, 3.252], [-10.84, 3.066, 3.252], [-6.504, 3.066, 3.252], [-2.168, 1.533, 5.42], [-15.176, 1.533, 5.42], [-10.84, 1.533, 5.42], [-6.504, 1.533, 5.42], [0.0, 0.0, 5.42], [-13.008, 0.0, 5.42], [-8.672, 0.0, 5.42], [-4.336, 0.0, 5.42], [-15.264, 3.181, 7.459], [-10.864, 3.162, 7.512], [-13.067, 4.625, 7.527], [-4.282, 4.451, 7.535], [-0.085, 4.685, 7.615], [-6.485, 2.99, 7.629], [-8.639, 4.57, 7.632], [-2.113, 2.936, 7.755], [-10.912, 1.505, 9.534], [-6.317, 1.235, 9.651], [-13.265, 6.11, 9.638], [-15.349, 1.898, 9.808], [-8.753, 6.015, 9.835], [-17.231, 6.179, 9.891], [-4.166, 5.484, 9.94], [-1.882, 2.498, 10.498], [-16.702, 4.072, 11.618], [-1.607, 6.082, 11.822], [-4.319, 1.221, 11.924], [-13.664, 4.338, 11.778], [-5.866, 4.236, 11.991], [-12.614, 1.292, 11.956], [-9.824, 2.705, 12.04], [-9.991, 5.664, 12.057], [-7.451, 1.009, 12.296], [-15.62, 0.549, 12.297], [-2.908, 4.14, 13.274], [-0.393, 2.455, 13.76], [-11.608, 3.981, 13.954], [-8.36, 4.444, 14.209], [-14.882, 2.832, 14.098], [-5.603, 5.816, 14.44], [-2.766, 0.942, 14.444], [-17.162, 5.47, 14.368], [-10.68, 0.861, 14.376], [-5.36, 2.66, 14.433], [-13.921, 5.92, 14.388], [-7.894, 1.591, 14.978], [-3.72, 4.664, 16.371], [-12.848, 2.137, 16.332], [-9.874, 2.97, 16.573], [-15.699, 1.132, 16.487], [-6.886, 3.9, 16.811], [-1.144, 0.001, 16.982], [-0.747, 3.066, 16.612], [-15.163, 4.229, 16.831], [-12.067, 5.185, 16.796], [-9.085, 5.972, 16.938], [-3.52, 1.714, 17.171], [-6.242, 0.767, 17.206], [-11.068, 1.196, 18.962], [-8.196, 2.139, 19.179], [-13.947, 0.188, 18.95], [-16.848, 5.203, 19.244], [-2.332, 4.129, 19.068], [-5.267, 3.088, 19.224], [-10.346, 4.291, 19.365], [-7.455, 5.239, 19.578], [-13.269, 3.312, 19.224], [-16.222, 2.228, 19.293], [-1.667, 1.173, 19.652], [-4.537, 0.062, 19.543], [-12.192, 5.486, 21.491], [-9.33, 0.391, 21.599], [-15.009, 4.442, 21.499], [-0.535, 3.463, 21.598], [-3.505, 2.391, 21.61], [-6.402, 1.412, 21.659], [-11.485, 2.502, 21.778], [-8.624, 3.524, 21.982], [-14.334, 1.485, 21.77], [-17.186, 0.471, 21.944], [-2.761, 5.523, 21.94], [-5.663, 4.533, 22.012]]}}, {"contact_face": "(0001)", "contact_strains_percent": [4.3, -4.2], "area_angstrom2": 106.4, "formula": "Ga48Hf76Sb48", "electron_barrier_eV": 0.04, "hole_barrier_eV": 0.5, "interface_energy_J_per_m2": 0.24, "k_mesh": [4, 2, 1], "largest_force_eV_per_angstrom": 0.098, "relaxation_settled": true, "thickest_mixed_layer_angstrom": 0.6, "contact_atoms": 76, "contact_atoms_over_3.6_angstrom_from_the_semiconductors": 48, "structure_from_the_learned_potential": {"lattice_angstrom": [[0.0, 6.132, 0.0], [-17.344, 0.0, 0.0], [-1.028, 3.056, 41.514]], "species": ["Hf", "Hf", "Hf", "Hf", "Hf", "Hf", "Hf", "Hf", "Hf", "Hf", "Hf", "Hf", "Hf", "Hf", "Hf", "Hf", "Hf", "Hf", "Hf", "Hf", "Hf", "Hf", "Hf", "Hf", "Ga", "Ga", "Ga", "Ga", "Sb", "Sb", "Sb", "Hf", "Sb", "Hf", "Sb", "Sb", "Ga", "Sb", "Sb", "Ga", "Ga", "Ga", "Ga", "Ga", "Sb", "Sb", "Ga", "Sb", "Sb", "Ga", "Sb", "Sb", "Sb", "Sb", "Ga", "Ga", "Ga", "Ga", "Sb", "Sb", "Sb", "Sb", "Ga", "Ga", "Ga", "Ga", "Sb", "Sb", "Sb", "Sb", "Ga", "Ga", "Ga", "Ga", "Sb", "Sb", "Sb", "Sb", "Ga", "Ga", "Ga", "Ga", "Sb", "Sb", "Sb", "Sb", "Ga", "Ga", "Ga", "Ga", "Sb", "Sb", "Sb", "Sb", "Ga", "Ga", "Ga", "Ga", "Ga", "Sb", "Ga", "Sb", "Sb", "Sb", "Ga", "Ga", "Ga", "Ga", "Ga", "Sb", "Sb", "Ga", "Sb", "Sb", "Hf", "Sb", "Hf", "Sb", "Sb", "Sb", "Ga", "Ga", "Ga", "Ga", "Hf", "Hf", "Hf", "Hf", "Hf", "Hf", "Hf", "Hf", "Hf", "Hf", "Hf", "Hf", "Hf", "Hf", "Hf", "Hf", "Hf", "Hf", "Hf", "Hf", "Hf", "Hf", "Hf", "Hf", "Hf", "Hf", "Hf", "Hf", "Hf", "Hf", "Hf", "Hf", "Hf", "Hf", "Hf", "Hf", "Hf", "Hf", "Hf", "Hf", "Hf", "Hf", "Hf", "Hf", "Hf", "Hf", "Hf", "Hf"], "cartesian_positions_angstrom": [[-1.759, 4.466, -17.074], [-10.506, 6.076, -17.023], [-7.565, 4.534, -17.027], [-16.3, 5.971, -17.005], [-4.721, 6.069, -16.988], [-4.767, 2.928, -16.938], [-10.57, 2.932, -16.936], [-13.358, 4.491, -16.942], [-13.41, 1.439, -16.929], [-16.332, 2.871, -16.933], [-7.7, 1.492, -16.897], [-1.946, 1.438, -16.836], [-3.512, 4.525, -14.706], [-9.46, 4.538, -14.678], [-15.221, 4.39, -14.562], [-6.52, 6.118, -14.555], [-15.218, 1.211, -14.526], [-0.826, 5.989, -14.515], [-12.181, 6.028, -14.497], [-6.55, 3.093, -14.46], [-0.747, 2.996, -14.316], [-12.332, 3.016, -14.289], [-9.313, 1.459, -14.2], [-3.739, 1.464, -14.162], [-5.05, 4.846, -12.525], [-7.983, 5.035, -12.475], [-13.656, 5.193, -12.39], [-16.701, 5.183, -12.372], [-15.09, 2.678, -12.207], [-6.451, 1.455, -12.072], [-11.207, 1.505, -11.98], [-2.214, 4.609, -11.972], [-1.806, 1.464, -11.964], [-10.816, 4.652, -11.942], [-4.378, 4.574, -9.858], [-8.606, 4.58, -9.847], [-6.49, 2.89, -9.818], [-17.34, 4.688, -9.758], [-12.994, 4.733, -9.753], [-2.13, 2.935, -9.71], [-10.864, 2.963, -9.704], [-15.15, 3.162, -9.622], [-8.636, 6.088, -7.613], [-4.368, 6.084, -7.617], [-15.174, 1.521, -7.581], [-6.5, 1.493, -7.58], [-0.013, 0.033, -7.564], [-10.799, 1.502, -7.561], [-2.201, 1.492, -7.557], [-12.989, 0.047, -7.55], [-13.008, 4.599, -5.42], [-8.672, 4.599, -5.42], [-4.336, 4.599, -5.42], [0.0, 4.599, -5.42], [-10.84, 3.066, -5.42], [-6.504, 3.066, -5.42], [-2.168, 3.066, -5.42], [-15.176, 3.066, -5.42], [-10.84, 1.533, -3.252], [-6.504, 1.533, -3.252], [-2.168, 1.533, -3.252], [-15.176, 1.533, -3.252], [-8.672, 0.0, -3.252], [-4.336, 0.0, -3.252], [0.0, 0.0, -3.252], [-13.008, 0.0, -3.252], [-8.672, 4.599, -1.084], [-4.336, 4.599, -1.084], [0.0, 4.599, -1.084], [-13.008, 4.599, -1.084], [-6.504, 3.066, -1.084], [-2.168, 3.066, -1.084], [-15.176, 3.066, -1.084], [-10.84, 3.066, -1.084], [-6.504, 1.533, 1.084], [-2.168, 1.533, 1.084], [-15.176, 1.533, 1.084], [-10.84, 1.533, 1.084], [-4.336, 0.0, 1.084], [0.0, 0.0, 1.084], [-13.008, 0.0, 1.084], [-8.672, 0.0, 1.084], [-4.336, 4.599, 3.252], [0.0, 4.599, 3.252], [-13.008, 4.599, 3.252], [-8.672, 4.599, 3.252], [-2.168, 3.066, 3.252], [-15.176, 3.066, 3.252], [-10.84, 3.066, 3.252], [-6.504, 3.066, 3.252], [-2.168, 1.533, 5.42], [-15.176, 1.533, 5.42], [-10.84, 1.533, 5.42], [-6.504, 1.533, 5.42], [0.0, 0.0, 5.42], [-13.008, 0.0, 5.42], [-8.672, 0.0, 5.42], [-4.336, 0.0, 5.42], [-10.863, 3.114, 7.551], [-4.305, 4.552, 7.555], [-6.496, 3.097, 7.564], [-13.051, 4.571, 7.565], [-0.004, 4.555, 7.577], [-8.677, 4.584, 7.579], [-15.212, 3.019, 7.617], [-2.137, 3.014, 7.62], [-8.681, 0.093, 9.62], [-4.358, 5.996, 9.706], [-12.961, 6.036, 9.706], [-6.493, 1.614, 9.754], [-10.829, 1.668, 9.76], [-17.339, 5.948, 9.813], [-2.112, 1.49, 9.854], [-15.232, 1.509, 9.857], [-13.017, 1.584, 11.951], [-4.693, 4.528, 11.954], [-4.299, 1.547, 11.969], [-12.643, 4.564, 11.974], [-0.091, 4.505, 12.065], [-8.76, 5.721, 12.204], [-10.155, 2.161, 12.383], [-7.146, 2.06, 12.379], [-15.862, 1.949, 12.485], [-1.461, 1.836, 12.515], [-2.766, 4.508, 14.167], [-14.531, 4.496, 14.2], [-5.765, 6.051, 14.296], [-11.495, 6.061, 14.287], [-17.296, 6.148, 14.447], [-11.664, 2.937, 14.493], [-5.682, 2.916, 14.503], [-8.631, 4.261, 14.523], [-17.319, 3.037, 14.553], [-8.639, 1.307, 14.569], [-14.382, 1.445, 14.675], [-2.995, 1.441, 14.69], [-4.56, 4.496, 16.825], [-16.146, 4.548, 16.89], [-7.513, 5.921, 16.928], [-10.437, 4.49, 16.928], [-1.735, 5.979, 16.926], [-10.492, 1.41, 16.943], [-13.274, 5.981, 16.933], [-1.781, 2.987, 16.979], [-7.547, 2.89, 17.001], [-16.279, 1.453, 17.02], [-13.339, 2.996, 17.018], [-4.74, 1.387, 17.062], [-5.769, 5.992, 19.494], [-5.749, 2.957, 19.511], [-8.646, 1.391, 19.488], [-11.542, 6.014, 19.487], [-8.66, 4.468, 19.512], [-11.521, 2.951, 19.501], [-14.427, 1.415, 19.517], [-17.329, 6.017, 19.501], [-14.434, 4.496, 19.483], [-17.314, 2.966, 19.505], [-2.847, 1.411, 19.499], [-2.881, 4.485, 19.477], [-7.548, 6.016, 22.005], [-7.559, 2.966, 21.999], [-10.448, 1.416, 21.992], [-13.336, 6.015, 22.025], [-10.443, 4.496, 22.028], [-13.355, 2.952, 22.009], [-16.229, 1.393, 22.021], [-1.763, 5.994, 22.011], [-16.217, 4.47, 21.996], [-1.778, 2.957, 21.992], [-4.684, 1.412, 22.005], [-4.65, 4.486, 22.027]]}, "structure_relaxed_in_r2scan": {"lattice_angstrom": [[0.0, 6.132, 0.0], [-17.344, 0.0, 0.0], [-0.987, 3.047, 41.555]], "species": ["Hf", "Hf", "Hf", "Hf", "Hf", "Hf", "Hf", "Hf", "Hf", "Hf", "Hf", "Hf", "Hf", "Hf", "Hf", "Hf", "Hf", "Hf", "Hf", "Hf", "Hf", "Hf", "Hf", "Hf", "Ga", "Ga", "Ga", "Ga", "Sb", "Sb", "Sb", "Hf", "Sb", "Hf", "Sb", "Sb", "Ga", "Sb", "Sb", "Ga", "Ga", "Ga", "Ga", "Ga", "Sb", "Sb", "Ga", "Sb", "Sb", "Ga", "Sb", "Sb", "Sb", "Sb", "Ga", "Ga", "Ga", "Ga", "Sb", "Sb", "Sb", "Sb", "Ga", "Ga", "Ga", "Ga", "Sb", "Sb", "Sb", "Sb", "Ga", "Ga", "Ga", "Ga", "Sb", "Sb", "Sb", "Sb", "Ga", "Ga", "Ga", "Ga", "Sb", "Sb", "Sb", "Sb", "Ga", "Ga", "Ga", "Ga", "Sb", "Sb", "Sb", "Sb", "Ga", "Ga", "Ga", "Ga", "Ga", "Sb", "Ga", "Sb", "Sb", "Sb", "Ga", "Ga", "Ga", "Ga", "Ga", "Sb", "Sb", "Ga", "Sb", "Sb", "Hf", "Sb", "Hf", "Sb", "Sb", "Sb", "Ga", "Ga", "Ga", "Ga", "Hf", "Hf", "Hf", "Hf", "Hf", "Hf", "Hf", "Hf", "Hf", "Hf", "Hf", "Hf", "Hf", "Hf", "Hf", "Hf", "Hf", "Hf", "Hf", "Hf", "Hf", "Hf", "Hf", "Hf", "Hf", "Hf", "Hf", "Hf", "Hf", "Hf", "Hf", "Hf", "Hf", "Hf", "Hf", "Hf", "Hf", "Hf", "Hf", "Hf", "Hf", "Hf", "Hf", "Hf", "Hf", "Hf", "Hf", "Hf"], "cartesian_positions_angstrom": [[-1.693, 4.462, -17.081], [-10.519, 6.134, -16.992], [-7.554, 4.571, -17.043], [-16.281, 5.957, -17.004], [-4.744, 6.104, -16.941], [-4.786, 2.938, -16.893], [-10.608, 2.954, -16.913], [-13.318, 4.528, -16.95], [-13.436, 1.487, -16.894], [-16.356, 2.814, -16.912], [-7.776, 1.534, -16.853], [-2.021, 1.451, -16.811], [-3.482, 4.572, -14.741], [-9.462, 4.6, -14.709], [-15.201, 4.35, -14.615], [-6.57, 6.142, -14.543], [-15.262, 1.137, -14.503], [-0.848, 6.019, -14.531], [-12.215, 6.04, -14.509], [-6.601, 3.161, -14.472], [-0.785, 2.991, -14.37], [-12.358, 3.008, -14.302], [-9.354, 1.529, -14.192], [-3.757, 1.527, -14.136], [-5.054, 4.772, -12.548], [-7.992, 4.942, -12.463], [-13.694, 5.145, -12.397], [-16.698, 5.149, -12.393], [-15.079, 2.602, -12.177], [-6.371, 1.534, -12.08], [-11.239, 1.439, -11.999], [-2.23, 4.602, -12.032], [-1.815, 1.45, -11.97], [-10.846, 4.56, -11.974], [-4.363, 4.534, -9.855], [-8.603, 4.553, -9.841], [-6.48, 2.896, -9.775], [-17.31, 4.687, -9.772], [-13.019, 4.723, -9.752], [-2.097, 2.94, -9.722], [-10.87, 2.942, -9.724], [-15.147, 3.163, -9.591], [-8.623, 6.086, -7.629], [-4.353, 6.074, -7.64], [-15.168, 1.51, -7.558], [-6.488, 1.488, -7.556], [-0.016, 0.03, -7.573], [-10.786, 1.508, -7.554], [-2.197, 1.505, -7.555], [-12.973, 0.046, -7.556], [-13.008, 4.599, -5.42], [-8.672, 4.599, -5.42], [-4.336, 4.599, -5.42], [0.0, 4.599, -5.42], [-10.84, 3.066, -5.42], [-6.504, 3.066, -5.42], [-2.168, 3.066, -5.42], [-15.176, 3.066, -5.42], [-10.84, 1.533, -3.252], [-6.504, 1.533, -3.252], [-2.168, 1.533, -3.252], [-15.176, 1.533, -3.252], [-8.672, 0.0, -3.252], [-4.336, 0.0, -3.252], [0.0, 0.0, -3.252], [-13.008, 0.0, -3.252], [-8.672, 4.599, -1.084], [-4.336, 4.599, -1.084], [0.0, 4.599, -1.084], [-13.008, 4.599, -1.084], [-6.504, 3.066, -1.084], [-2.168, 3.066, -1.084], [-15.176, 3.066, -1.084], [-10.84, 3.066, -1.084], [-6.504, 1.533, 1.084], [-2.168, 1.533, 1.084], [-15.176, 1.533, 1.084], [-10.84, 1.533, 1.084], [-4.336, 0.0, 1.084], [0.0, 0.0, 1.084], [-13.008, 0.0, 1.084], [-8.672, 0.0, 1.084], [-4.336, 4.599, 3.252], [0.0, 4.599, 3.252], [-13.008, 4.599, 3.252], [-8.672, 4.599, 3.252], [-2.168, 3.066, 3.252], [-15.176, 3.066, 3.252], [-10.84, 3.066, 3.252], [-6.504, 3.066, 3.252], [-2.168, 1.533, 5.42], [-15.176, 1.533, 5.42], [-10.84, 1.533, 5.42], [-6.504, 1.533, 5.42], [0.0, 0.0, 5.42], [-13.008, 0.0, 5.42], [-8.672, 0.0, 5.42], [-4.336, 0.0, 5.42], [-10.876, 3.11, 7.557], [-4.309, 4.569, 7.553], [-6.49, 3.094, 7.575], [-13.063, 4.572, 7.554], [-0.016, 4.553, 7.555], [-8.681, 4.574, 7.557], [-15.226, 3.018, 7.63], [-2.152, 3.008, 7.639], [-8.702, 0.092, 9.592], [-4.407, 6.002, 9.721], [-12.979, 6.005, 9.724], [-6.539, 1.616, 9.772], [-10.828, 1.654, 9.753], [-17.371, 5.958, 9.776], [-2.143, 1.465, 9.851], [-15.246, 1.481, 9.84], [-13.003, 1.49, 11.974], [-4.695, 4.51, 11.966], [-4.282, 1.531, 12.028], [-12.61, 4.499, 11.996], [-0.16, 4.59, 12.076], [-8.771, 5.658, 12.175], [-10.152, 2.083, 12.395], [-7.158, 2.072, 12.392], [-15.857, 1.866, 12.462], [-1.455, 1.721, 12.54], [-2.754, 4.577, 14.134], [-14.496, 4.581, 14.191], [-5.727, 6.045, 14.366], [-11.494, 6.061, 14.302], [-17.255, 6.216, 14.465], [-11.64, 2.96, 14.509], [-5.661, 2.94, 14.528], [-8.592, 4.188, 14.499], [-17.282, 3.066, 14.541], [-8.656, 1.268, 14.614], [-14.391, 1.52, 14.707], [-3.028, 1.492, 14.734], [-4.49, 4.502, 16.806], [-16.077, 4.588, 16.848], [-7.498, 5.863, 16.909], [-10.418, 4.538, 16.891], [-1.725, 5.987, 16.887], [-10.539, 1.446, 16.95], [-13.248, 6.004, 16.91], [-1.771, 3.021, 16.936], [-7.576, 2.874, 17.002], [-16.303, 1.491, 17.039], [-13.339, 3.053, 16.99], [-4.816, 1.38, 17.078], [-5.726, 5.988, 19.547], [-5.706, 2.973, 19.544], [-8.59, 1.387, 19.528], [-11.487, 6.024, 19.514], [-8.628, 4.465, 19.555], [-11.477, 2.972, 19.532], [-14.367, 1.434, 19.523], [-17.278, 6.023, 19.531], [-14.376, 4.516, 19.499], [-17.272, 2.987, 19.535], [-2.808, 1.422, 19.499], [-2.838, 4.495, 19.494], [-7.568, 6.022, 22.023], [-7.572, 2.985, 22.018], [-10.478, 1.433, 22.031], [-13.358, 6.023, 22.041], [-10.47, 4.515, 22.055], [-13.367, 2.971, 22.023], [-16.254, 1.387, 22.025], [-1.775, 5.987, 22.006], [-16.217, 4.465, 21.999], [-1.794, 2.972, 22.008], [-4.691, 1.422, 22.055], [-4.664, 4.494, 22.06]]}}], "notes_on_the_results": {"notes": ["at electron barriers under 0.20 eV the Fermi level is inside r²SCAN's own conduction band, whose electrons may hold the barrier up", "in 3 of its 4 cells the two crystals have mixed, so the interface isn't abrupt: the barrier there is that of the mixed layer found, and not of the contact's own crystal and face, and the interface energy includes the heat of that reaction, as far as this thin cell and short search let it go", "the calculated gap is 0.2 to 0.4 eV narrower than the measured one"]}, "run_times": ["structure search with the learned potential PET-MAD, 4 runs (171 to 178 atoms): 686 to 946 s each on 16 vCPUs (AMD EPYC).", "r²SCAN relaxation in our DFT code, 4 runs (171 to 178 atoms): 171 to 1,378 s each on 60 vCPUs (AMD EPYC).", "r²SCAN single point in our DFT code (178 atoms): 1,964 s on 60 vCPUs (AMD EPYC).", "r²SCAN single point in our DFT code, 3 runs (171 to 178 atoms): 175 to 309 s each on 60 vCPUs (AMD EPYC, Intel Xeon)."]}